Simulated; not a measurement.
{"formula": "Na2ZnSe2", "space_group": "Ibam", "property": "effective masses", "method": {"name": "r²SCAN without spin–orbit coupling or phonons, as the bare bands' conductivity masses, averaged over each edge's carriers at 300 K", "program": "The DFT code and BoltzTraP2 26.3.1", "known_error": "In our tests against HSE06 with spin–orbit coupling, r²SCAN's mean masses were 8% off for the electrons of 12 semiconductors and 13% off for the holes of nine, which were mostly too light."}, "notes": ["A carrier's mass is the harmonic mean over directions.", "The distance to the next band is the least at one k-point, among the states within 0.1 eV of the edge.", "The remaining notes are on the crystal's structure and ground state.", "The gap in r²SCAN is typically 20 to 30% too narrow, by our tests."], "structure": {"cell": {"a": 6.598, "b": 11.713, "c": 6.106}, "sites": [["Na", "8j", 0.1603, 0.3608, 0], ["Zn", "4a", 0, 0, 0.25], ["Se", "8j", 0.2149, 0.1146, 0]], "relaxed_in": "r²SCAN", "starting_structure": "a calculated one from the Materials Project"}, "values": {"electron_mass_mₑ": 0.22, "electron_masses_by_direction_mₑ": {"along c": 0.21, "along a": 0.22, "along b": 0.23}, "electron_density_of_states_mass_mₑ": 0.22, "effective_density_of_conduction_states_at_300_K_per_cm3": 2.5e+18, "conduction_bottom_at": "Γ", "distance_to_the_next_conduction_band_eV": 1.23, "hole_mass_mₑ": 1.4, "hole_masses_by_direction_mₑ": {"along c": 1.2, "along b": 1.4, "along a": 1.7}, "hole_density_of_states_mass_mₑ": 2.3, "effective_density_of_valence_states_at_300_K_per_cm3": 9e+19, "valence_top_at": "Γ", "distance_to_the_next_valence_band_eV": 0.0}, "ground_state": {"method": "r²SCAN", "program": "dft", "energy_above_hull_meV_per_atom": 6, "magnetic_order": "none"}, "run_times": {"this_property": ["r²SCAN single point with band energies, 2 runs (10 atoms, 48 k-points): 21 s (bands at 48 k-points) and 29 s (bands at 90 k-points) on 4 vCPUs (Intel Xeon).", "r²SCAN single point with band energies, 4 runs (10 atoms, 48 k-points): from 9 s (bands at 239 k-points) to 19 s (bands at 320 k-points) on 16 vCPUs (Intel Xeon), summing to 54 s.", "BoltzTraP2, band interpolation and Boltzmann transport (10 atoms, 4 bands, 617 irreducible k-points): 19 s on 4 vCPUs (AMD EPYC).", "Together these used 19 vCPU-minutes."]}}